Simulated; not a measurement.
{"formula": "Ag2CdGeS4", "space_group": "Pmn2_1", "property": "surface energy and band edges", "of": {"face": "(1 1 0)", "termination": "Cd, with S at 0.12 Å beneath it as cut"}, "method": {"name": "r²SCAN on a slab, with HSE06 for the band edges that are marked so", "program": "dft", "known_error": "In our tests on ten faces, ionisation energies were on average 0.4 eV off in HSE06 and 0.8 in r²SCAN, and up to 1.1 and 1.7 too low (MgO), and seven faces' affinities 0.3 and 0.4 eV off on average, and up to 0.9 and 1.2; the surface energy is untested."}, "notes": ["The cut breaks 5.7 Ag–S (2.56 Å) and 2.9 Cd–S (2.58 Å) bonds per nm², for the two new faces together.", "The slab is bare and stoichiometric. A learned potential (PET-OMat) chose its cut and starting positions, from which r²SCAN relaxed it, with its middle held. A reconstruction may have been missed.", "The remaining notes are on the crystal's structure and ground state.", "r²SCAN puts Cu's and Ag's filled d levels too high, so such a compound's gap is typically 0.6 to 1.1 eV too narrow, and can close."], "structure": {"cell": {"a": 7.785, "b": 7.102, "c": 6.654}, "sites": [["Ag", "4b", 0.2411, 0.1729, 0], ["Cd", "2a", 0, 0.3583, 0.4805], ["Ge", "2a", 0, 0.6739, 0.9847], ["S", "2a", 0, 0.3818, 0.8652], ["S", "2a", 0, 0.6802, 0.3191], ["S", "4b", 0.2318, 0.8313, 0.8779]], "relaxed_in": "r²SCAN", "starting_structure": "a calculated one from the Materials Project", "slab": {"atoms": 48, "thickness_A": 15.7, "surface_cell": {"a": 6.65, "b": 10.54, "gamma": 90.0}}}, "values": {"surface_energy_J_per_m2": 0.27, "ionisation_energy_eV": 5.58, "electron_affinity_eV": 4.5, "ionisation_energy_hse06_eV": 6.02, "electron_affinity_hse06_eV": 4.26, "gap_at_face_eV": 1.08, "tensile_surface_stress_averaged_over_directions_N_per_m": -0.2, "outer_atoms_move_out_from_slab_middle_A": {"Cd": -0.73}}, "ground_state": {"method": "r²SCAN", "program": "dft", "energy_above_hull_meV_per_atom": 0, "magnetic_order": "none"}, "run_times": {"this_property": ["The learned potential PET-OMat, first guess at the structure, which DFT may not use (16 atoms): 12 s on 4 vCPUs (AMD EPYC).", "The learned potential PET-OMat, screening and relaxations of candidate slabs, 3 runs (at most 128 atoms): from 53 s (1 face) to 4.6 min (14 faces) on 16 vCPUs, summing to 7.0 min.", "r²SCAN relaxation in a fixed cell, 5 runs (cell with vacuum): from 35 s (32 atoms, 9 k-points, 3 steps) to 3.2 min (64 atoms, 3 k-points, 6 steps) on 16 vCPUs (AMD EPYC), summing to 9.4 min.", "r²SCAN single point, 7 runs: from 11 s (16 atoms, 48 k-points) to 66 s (32 atoms, 8 k-points, cell with vacuum) on 4 vCPUs, summing to 4.2 min.", "r²SCAN single point, 3 runs (cell with vacuum): from 36 s (48 atoms, 8 k-points) to 99 s (64 atoms, 8 k-points) on 16 vCPUs (AMD EPYC), summing to 3.8 min.", "r²SCAN single point with band energies, 2 runs (48 atoms, cell with vacuum): 1.8 min (8 k-points, bands at 14 k-points) and 3.9 min (12 k-points, bands at 16 k-points) on 16 vCPUs.", "r²SCAN single point with band energies, 2 runs (16 atoms, bands at 1 k-point): 9 s (24 k-points) and 15 s (54 k-points) on 4 vCPUs (AMD EPYC).", "HSE06 single point, 3 runs: from 2.4 min (16 atoms, 54 k-points) to 8.4 min (32 atoms, 4 k-points, cell with vacuum) on 16 vCPUs (AMD EPYC), summing to 15 min.", "Together these used 11 vCPU-hours.", "These runs were for 3 cuts of its faces together."]}}